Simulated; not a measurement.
{"formula": "Ba2InO3Cl", "space_group": "P4/nmm", "property": "lattice thermal conductivity", "of": {"temperature_K": 600}, "method": {"name": "the phonons' Boltzmann equation with three-phonon, four-phonon and isotope scattering, and wave-like tunnelling between branches, on forces from r²SCAN", "program": "The DFT code, phono3py 4.13 and FourPhonon 1.3, with our own scripts for the force constants", "known_error": "In our tests near 300 K, some in PBEsol, crystals that were too anharmonic for this method or had imaginary modes came out at 0.3 to 4 times the measured value."}, "notes": ["The crystal is taken as perfectly ordered, and any mixing of its elements on one kind of site, as in a solid solution, would usually lower the conductivity, and greatly if their masses differ widely.", "An element's sites are numbered in the order in which the structure lists them.", "Wavevectors q are in the reciprocal axes of the conventional cell.", "The remaining notes are on the crystal's structure and ground state.", "The gap in r²SCAN is typically 20 to 30% too narrow, by our tests."], "caution": "Some of these results are doubtful; see the notes after them.", "values": {"conductivity_W_per_m_K": null}, "structure": {"origin_choice": 2, "cell": {"a": 4.238, "c": 15.067}, "sites": [["Ba", "2c", 0.25, 0.25, 0.0946], ["Ba", "2c", 0.25, 0.25, 0.3511], ["In", "2c", 0.25, 0.25, 0.7868], ["O", "2c", 0.25, 0.25, 0.9255], ["O", "4f", 0.75, 0.25, 0.237], ["Cl", "2c", 0.25, 0.25, 0.5751]], "relaxed_in": "r²SCAN", "starting_structure": "a calculated one from the Materials Project"}, "ground_state": {"method": "r²SCAN", "program": "dft", "energy_above_hull_meV_per_atom": 0, "magnetic_order": "none"}, "notes_on_the_results": {"notes": ["The conductivity isn't settled, since at 600 K the calculated widths of its phonons are on average 13.0% of their frequencies, and we trust this perturbation theory only up to 8%. Without four-phonon scattering, whose calculated rates are unsure once they are so high, the mean width would be 5.9%. The fitted force constants give no imaginary phonon.", "The solution itself came to 1.16 W/(m K), as a mean over directions. That and the figures below may be far off, and count as no values. In our tests, crystals that were too anharmonic mostly came out at 0.4 to 0.9 times their measured conductivities, but CuI at 4 times. The force constants were fitted to the forces in 72 randomly displaced supercells, with Born charges found by perturbation theory with r²SCAN.", "By direction, the solution came to 1.41 W/(m K) in the plane of a and b, and 0.65 along c.", "The heat capacity is 2.08 MJ/(m³ K). In displacements as large as classical thermal motion's, the cubic forces are 25% of the harmonic ones. The strongest bonds set that figure, which says little of a loosely held atom. Over all the modes, most of which carry little heat, the phonons' widths are on average 13.0% of their frequencies, and would be 5.9% without four-phonon scattering. Four-phonon collisions make 24% of the scattering of those that carry the heat.", "Half of the heat is carried by phonons below 48 cm⁻¹, and nine tenths below 358, in a spectrum that reaches 631. Half is carried by free paths of over 7.6 nm, in modes that hold 1.2% of the heat capacity. Half is carried by phonons that are faster than 2.1 km/s, and half by those that live longer than 3.2 ps. These medians follow whichever modes still carry the heat, so more scattering can raise them. Those figures are of the mean over directions. In the worst one, half of the heat is carried by modes that hold 0.11% of the heat capacity, and the carriers' velocities have a median component that way of 1.4 km/s, and their lifetimes a median of 7.3 ps. In the best, those are 0.88%, 1.9 km/s and 2.6 ps.", "By frequency, in steps of 50 cm⁻¹ from zero, the shares of the heat are 51, 20, 5, 4, 5, 3, 2, 3, 2 and 3%, with 2% above 500. By branch, counted from the lowest at each wavevector, the first 6 carry 25, 20, 10, 4, 5 and 1%, and the other 36 together 36%.", "These are the 8 modes with the largest shares of the heat on this mesh of 507 wavevectors, each with its number of equivalent wavevectors, its frequency, speed and lifetime, and their joint share: branch 3 at q = (1/13, 0, 0), ×4, 28 cm⁻¹, 4.5 km/s, 11 ps, 5.5%; branch 1 at q = (1/13, 0, 0), ×4, 14 cm⁻¹, 2.4 km/s, 30 ps, 4.2%; branch 2 at q = (1/13, 0, 1/3), ×8, 25 cm⁻¹, 2.5 km/s, 9.5 ps, 3.2%; branch 2 at q = (1/13, 0, 0), ×4, 19 cm⁻¹, 3.1 km/s, 13 ps, 3.1%; branch 1 at q = (1/13, 1/13, 0), ×4, 19 cm⁻¹, 2.1 km/s, 21 ps, 2.1%; branch 1 at q = (1/13, 1/13, 1/3), ×8, 25 cm⁻¹, 2.0 km/s, 12 ps, 2.1%; branch 2 at q = (2/13, 1/13, 0), ×8, 33 cm⁻¹, 2.7 km/s, 7.1 ps, 2.0%; branch 1 at q = (1/13, 0, 1/3), ×8, 22 cm⁻¹, 2.1 km/s, 8.6 ps, 1.9%. The modes nearest Γ also stand for the longer waves that the mesh misses, so their shares, and those of the lowest frequencies, depend on the mesh. The four-phonon rates are sampled at random, so the lifetime and share of a mode that is scattered mostly that way can be far off.", "It would be 35% higher without four-phonon scattering, the same with one isotope of each element, and the same by relaxation times, which treat every collision as resisting the flow. Tunnelling between modes gives 32% of it, or 0.37 W/(m K), which is left out of the shares of the heat above. Our own correction for the longest sound waves, which phono3py's mesh samples poorly, gives 8% of the conductivity. In grains of 100 nm, whose walls scatter every phonon, it is 1.05 W/(m K), or 91% as much. That includes 0.37 W/(m K) of tunnelling, which was calculated again with the walls' scattering added to the modes' widths. Of the heat in those grains, tunnelling aside, half is carried below 54 cm⁻¹ and nine tenths below 376, and the lowest three branches carry 48%. With tunnelling, the conductivity within such a grain is 1.29 W/(m K) along a, 1.29 along b and 0.59 along c. Tunnelling isn't calculated again for the mean values without four-phonon scattering and with one isotope of each element, but is held at 0.37 W/(m K).", "By the fitted force constants, the lowest optical mode at Γ is 40 cm⁻¹, moving the atoms mostly perpendicular to c, with 59% of its kinetic energy on Ba (39% on Ba2 and 20% on Ba1) and 26% on In; and the lowest mode of the waves that double the cell, at Z, is 20 cm⁻¹, moving the atoms mostly perpendicular to c, with 61% of its kinetic energy on Ba (38% on Ba1 and 23% on Ba2), 26% on In and 10% on O. Under 40 cm⁻¹ the fit can be off by tens of cm⁻¹, and can hide a weak instability. A mode can be low because its atoms are heavy, so these shares needn't show which atom is held most loosely.", "At 600 K its phonons are strongly damped. Heat then also shifts their frequencies, which is left out, and can change the value by a third or more.", "A separate calculation of its harmonic spectrum, by frozen waves, found no imaginary mode at its own wavevectors."]}, "run_times": {"this_property": ["Drawing of randomly displaced supercells: 2 s on 4 vCPUs (AMD EPYC).", "r²SCAN single point, 42 runs: from 8 s (70 atoms, 3 k-points) to 19 s (70 atoms, 2×2×2 k-mesh) on 16 vCPUs (AMD EPYC), summing to 8.4 min.", "r²SCAN single point, 34 runs: from 11 s (42 atoms, 3 k-points) to 35 s (56 atoms, 4 k-points) on 4 vCPUs (AMD EPYC), summing to 11 min.", "r²SCAN DFPT permittivity and Born charges with their ground state (14 atoms, 32 k-points, further k-points of its own for the field's response): 14 s on 16 vCPUs (AMD EPYC).", "phono3py and FourPhonon, phonon Boltzmann transport with three-phonon scattering and randomly sampled four-phonon processes, after a fit of force constants to given forces (14 atoms, 507 three-phonon q-points): 4.1 min on 16 vCPUs (Intel Xeon).", "Together these used 4.1 vCPU-hours."]}}